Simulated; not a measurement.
{"series": "Core levels after adsorption of the compounds MH3 on bare W(110)", "what_changes": "the central atom M", "about": "These values are gathered from the members' own records, and the series may have further members that aren't given here. A pair of members is compared in the methods that have both. The methods disagree on it if two put it in opposite orders, each by more than any stated margin, and it's otherwise too close to tell if one is within that margin. Signs are counted likewise. A percentage is null where the mean size is within the margin. Agreement between methods doesn't show that they're right.", "quantities": [{"quantity": "shift of the named atom's line from the free molecule's, in eV", "methods_and_checks": ["Plane-wave PAW DFT in VASP 6.6.1, as the difference of total energies with and without a core hole, corrected on a surface for the hole's periodic images. Each functional takes the same structure, which r²SCAN+rVV10 in our DFT code relaxed, mostly from a learned potential's proposal. Each element's binding energies are tied to one measured line, so the functionals' agreement on their size shows little, and it's their changes between members that test them. The runs have a frozen core, and on our test molecules r²SCAN's 2p shifts of Al, Si, P and S were on average 6 to 7% larger than all-electron PySCF's, by up to 0.6 eV, and some metals' were off by as large a share or more. A small shift whose initial- and final-state parts nearly cancel can be off by a larger one. A member with unlike atoms of an element gives the sort that its note names. Unless the quantity names an element, that atom can be of another element from one member to the next, as the one that binds comes first. Outside metals each face has its own zero, its vacuum level, so a change of binding energy between faces includes that of their potentials, and spectra wouldn't show it as it stands. Members can differ in their site and coverage, and their own records have the known errors."], "members": [{"member": "PH3", "note": "2p3/2 of P in PH3, bonded to 3 H, and to W of the surface; counted from free PH3's P bonded to 3 H; its own record has a doubt; its sort is unchecked against measurements", "r²SCAN": -1.49, "RPBE": -1.72, "PBEsol": -1.54}, {"member": "AsH3", "note": "3d5/2 of As in AsH3, bonded to 3 H, and to W of the surface; counted from free AsH3's As bonded to 3 H; its sort is unchecked against measurements", "r²SCAN": -1.6, "RPBE": -1.81, "PBEsol": -1.62}], "agreement": {"margin": 0.1, "all methods": {"on_each_member's_sign": {"agree": 2, "disagree": 0}, "on_each_pair's_order": {"agree": 0, "disagree": 0, "too_close_to_tell": 1}}, "RPBE against r²SCAN": {"on_each_member's_sign": {"agree": 2, "disagree": 0}, "on_each_pair's_order": {"agree": 0, "disagree": 0, "too_close_to_tell": 1}, "mean_difference": -0.22, "mean_absolute_difference_as_percent_of_the_mean_size": 14.2, "mean_absolute_difference_in_changes_between_members_as_percent_of_their_mean_size": 18.2}, "PBEsol against r²SCAN": {"on_each_member's_sign": {"agree": 2, "disagree": 0}, "on_each_pair's_order": {"agree": 0, "disagree": 0, "too_close_to_tell": 1}, "mean_difference": -0.035, "mean_absolute_difference_as_percent_of_the_mean_size": 2.3, "mean_absolute_difference_in_changes_between_members_as_percent_of_their_mean_size": 27.3}}}, {"quantity": "shift from the substrate's own line, of a surface atom that the species has changed, in eV", "methods_and_checks": ["Plane-wave PAW DFT in VASP 6.6.1, as the difference of total energies with and without a core hole, corrected on a surface for the hole's periodic images. Each functional takes the same structure, which r²SCAN+rVV10 in our DFT code relaxed, mostly from a learned potential's proposal. Each element's binding energies are tied to one measured line, so the functionals' agreement on their size shows little, and it's their changes between members that test them. The runs have a frozen core, and on our test molecules r²SCAN's 2p shifts of Al, Si, P and S were on average 6 to 7% larger than all-electron PySCF's, by up to 0.6 eV, and some metals' were off by as large a share or more. A small shift whose initial- and final-state parts nearly cancel can be off by a larger one. A member with unlike atoms of an element gives the sort that its note names. Unless the quantity names an element, that atom can be of another element from one member to the next, as the one that binds comes first. Outside metals each face has its own zero, its vacuum level, so a change of binding energy between faces includes that of their potentials, and spectra wouldn't show it as it stands. Members can differ in their site and coverage, and their own records have the known errors."], "members": [{"member": "PH3", "note": "4f7/2 of surface W bonded to 10 W, and to P of the species; its own record has a doubt; its sort is unchecked against measurements", "r²SCAN": -0.42, "RPBE": -0.38, "PBEsol": -0.37}, {"member": "AsH3", "note": "4f7/2 of surface W bonded to 10 W, and to As of the species; its sort is unchecked against measurements", "r²SCAN": -0.34, "RPBE": -0.32, "PBEsol": -0.31}], "agreement": {"margin": 0.1, "all methods": {"on_each_member's_sign": {"agree": 2, "disagree": 0}, "on_each_pair's_order": {"agree": 0, "disagree": 0, "too_close_to_tell": 1}}, "RPBE against r²SCAN": {"on_each_member's_sign": {"agree": 2, "disagree": 0}, "on_each_pair's_order": {"agree": 0, "disagree": 0, "too_close_to_tell": 1}, "mean_difference": 0.03, "mean_absolute_difference_as_percent_of_the_mean_size": 7.9, "mean_absolute_difference_in_changes_between_members_as_percent_of_their_mean_size": null}, "PBEsol against r²SCAN": {"on_each_member's_sign": {"agree": 2, "disagree": 0}, "on_each_pair's_order": {"agree": 0, "disagree": 0, "too_close_to_tell": 1}, "mean_difference": 0.04, "mean_absolute_difference_as_percent_of_the_mean_size": 10.5, "mean_absolute_difference_in_changes_between_members_as_percent_of_their_mean_size": null}}}]}